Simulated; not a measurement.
{"formula": "MnCo4Ni4", "space_group": "I4/mmm", "property": "magnetic ground state among collinear orders", "method": {"name": "r²SCAN", "program": "dft", "known_error": "On metals of V to Ni other than oxides and halides in our tests, it told rightly whether a magnet has a net moment or is an antiferromagnet in 82 of 96, made strong magnets' net moments 14% too large on average, and gave moments to 13 of 22 that have no magnetic order. Its competing phases and elements may have used any of our builds. Put on one zero, their energies agreed within 0.13 meV per atom in nine of ten, but about one magnetic run in fifty ended in another state."}, "notes": ["The moments are spins alone, and a site's is that within a sphere whose radius is about 0.4 of its atom's shortest bond.", "Moments that are too large can reverse the polarisation's sign, as they do in iron.", "r²SCAN puts the magnetic metals Cr, Fe and Co too low in energy beside many of their compounds, so one that has been made can seem unstable, most of all where that element is among its competing phases.", "In our tests r²SCAN made most magnetic metals' net moments too large, a few by over half. A weak moment can be several times too large, and even a large one may not be real."], "caution": "Some of these results are doubtful; see the notes after them.", "structure": {"cell": {"a": 7.497, "c": 3.507}, "sites": [["Mn", "2a", 0, 0, 0], ["Co", "8i", 0.3412, 0, 0], ["Ni", "8h", 0.3301, 0.3301, 0]], "relaxed_in": "r²SCAN", "starting_structure": "a calculated one from the Alexandria database"}, "values": {"magnetic_order": "ferromagnetic", "kind_of_order_is_decided_in_this_method": true, "net_moment_μB_per_formula_unit": 13.64, "magnetisation_T": 1.61, "site_moments_μB": {"Mn": 3.49, "Co": 1.97, "Ni": 0.75}, "spin_polarisation_at_fermi_level_percent": -67, "list_of_orders": [{"order": "parallel spins", "energy_meV_per_magnetic_atom": 0}, {"order": "Co opposed to Mn (spins opposed in none of the Co–Co pairs at 2.38 Å, none at 2.43 Å and all of the Co–Mn pairs at 2.55 Å)", "energy_meV_per_magnetic_atom": 55}, {"order": "spins opposed in none of the Co–Co pairs at 2.38 Å, none at 2.43 Å and half of the Co–Mn pairs at 2.55 Å", "energy_meV_per_magnetic_atom": 76}, {"order": "spins opposed in all of the Co–Co pairs at 2.38 Å, half at 2.43 Å and none of the Co–Mn pairs at 2.55 Å", "energy_meV_per_magnetic_atom": 123}]}, "ground_state": {"method": "r²SCAN", "program": "dft", "energy_above_hull_meV_per_atom": 77}, "notes_on_the_results": {"notes": ["By their coarse meshes of k-points, the list's energies can be several meV off.", "The polarisation is averaged over about 0.1 eV, and is negative since it favours the minority spin.", "This is the lowest state found from 12 collinear starts. The list's distances and energies, per Mn or Co or Ni atom, are from rougher runs with fewer k-points, on the structure relaxed from parallel spins. With the two compared states relaxed and with the full k-points, the best other state lies 52 meV per Mn or Co or Ni atom higher. The list leaves out further states, from +109 up."]}}